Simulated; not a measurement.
{"formula": "LiAc6Si2S14", "space_group": "P3", "property": "electric field gradients and quadrupole couplings", "method": {"name": "r²SCAN+rVV10", "program": "dft", "known_error": "In our tests on 74 crystals, none a known magnet or with a U, 83 quadrupole couplings lay typically 10% from the measured ones, but small ones can be far off, and in four salts with nearly degenerate d orbitals Fe's Mössbauer splittings were mostly 1.6 to 3 times too large."}, "notes": ["The gradients are for atoms at rest. Vzz is the tensor's principal value of largest size. A coupling is the size of eQVzz/h, for the isotope's tabulated quadrupole moment Q (Stone, IAEA, INDC(NDS)-0833, 2021). A site's number counts its element's sites in the structure's order.", "We haven't compared a gradient at Ac1 and Ac2 with measurement, so the known error doesn't cover it.", "The gradients are those of the magnetic state, whose order, uneven filling of the orbitals or slight distortion can give a site a gradient or an asymmetry that the structure's symmetry forbids. Where it makes a site's atoms differ, the largest is given. An NQR line leaves out the hyperfine field of that order, which would split it.", "The values leave out spin–orbit coupling."], "caution": "Some of these results are doubtful; see the notes after them.", "structure": {"cell": {"a": 10.659, "c": 5.846}, "sites": [["Li", "1a", 0, 0, -0.0059], ["Ac", "3d", 0.12, 0.3563, 0.2533], ["Ac", "3d", 0.3562, 0.2359, 0.7462], ["Si", "1b", "1/3", "2/3", 0.6724], ["Si", "1c", "2/3", "1/3", 0.1666], ["S", "1b", "1/3", "2/3", 0.0315], ["S", "1c", "2/3", "1/3", 0.5263], ["S", "3d", 0.082, 0.2462, 0.7641], ["S", "3d", 0.1215, 0.5939, 0.5367], ["S", "3d", 0.2473, 0.166, 0.2494], ["S", "3d", 0.5276, 0.1213, 0.0326]], "relaxed_in": "r²SCAN+rVV10", "starting_structure": "a guess, made by putting other elements into another crystal's structure, and relaxing or resizing it with learned potentials"}, "values": {"sites": {"Li": {"Vzz_1e21_V_per_m2": -0.02}, "Ac1": {"Vzz_1e21_V_per_m2": 17.2, "asymmetry": 0.93}, "Ac2": {"Vzz_1e21_V_per_m2": 16.4, "asymmetry": 0.81}, "Si1": {"Vzz_1e21_V_per_m2": -1.03, "asymmetry": 0.0}, "Si2": {"Vzz_1e21_V_per_m2": -0.82, "asymmetry": 0.0}, "S1": {"Vzz_1e21_V_per_m2": 9.69, "asymmetry": 0.0, "isotope": "33S", "quadrupole_coupling_size_MHz": 16.3, "highest_NQR_line_MHz": 8.13}, "S2": {"Vzz_1e21_V_per_m2": 9.4, "asymmetry": 0.0, "isotope": "33S", "quadrupole_coupling_size_MHz": 15.8, "highest_NQR_line_MHz": 7.89}, "S3": {"Vzz_1e21_V_per_m2": 1.46, "asymmetry": 0.79, "isotope": "33S", "quadrupole_coupling_size_MHz": 2.45, "highest_NQR_line_MHz": 1.34}, "S4": {"Vzz_1e21_V_per_m2": 10.4, "asymmetry": 0.13, "isotope": "33S", "quadrupole_coupling_size_MHz": 17.5, "highest_NQR_line_MHz": 8.78}, "S5": {"Vzz_1e21_V_per_m2": -1.83, "asymmetry": 0.79, "isotope": "33S", "quadrupole_coupling_size_MHz": 3.07, "highest_NQR_line_MHz": 1.69}, "S6": {"Vzz_1e21_V_per_m2": 10.3, "asymmetry": 0.14, "isotope": "33S", "quadrupole_coupling_size_MHz": 17.3, "highest_NQR_line_MHz": 8.66}}}, "ground_state": {"method": "r²SCAN+rVV10", "program": "dft", "energy_above_hull_meV_per_atom": 50, "magnetic_order": "ferromagnetic", "kind_of_order_is_decided_in_this_method": false}, "notes_on_the_results": {"notes": ["At Ac1, Ac2, Si1, Si2, S1, S2, S3, S4, S5 and S6, a coarser mesh of k-points may change the gradient by up to a quarter, or by 0.04 × 10²¹ V/m² where it is small.", "At Li the asymmetry comes out as 0.00, with Vzz along c, and 7Li's coupling and highest NQR line as 0.018 and 0.009 MHz. Only Vzz is given as a value, and it shows only that the gradient is near zero, since in a metal so small a one may be mostly the k-mesh's noise.", "Where the asymmetry is near 1, Vzz's sign and axis say little.", "The remaining notes are on the crystal's structure and ground state.", "The magnetic order is undecided, since no order with opposed spins was tried. DFT often gives a metal weak moments that the real one lacks, so this one's may not be real.", "The ground state's Fermi level lies about 0.2 eV below a gap of about 2.5 eV, with 1 hole between them for every 23 atoms. A functional without exact exchange, or a high symmetry, can spread out a carrier that the real crystal traps.", "The moments vanish in a run with spin–orbit coupling, so the magnetic order that is given may exist only without it."]}, "run_times": {"this_property": ["r²SCAN+rVV10 single point with electric field gradients, 2 runs (23 atoms, spin-polarised): 3.5 min (192 k-points) and 7.4 min (360 k-points) on 16 vCPUs (Intel Xeon)."]}}